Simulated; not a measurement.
{"series": "Crystals in Imma with 2 Ca and 4 X in the primitive cell: Hall coefficients", "what_changes": "the element X, and at times its site or the structure's type", "about": "These values are gathered from the members' own records, and the series may have further members that aren't given here. A pair of members is compared in the methods that have both. The methods disagree on it if two put it in opposite orders, each by more than any stated margin, and it's otherwise too close to tell if one is within that margin. Signs are counted likewise. A percentage is null where the mean size is within the margin. Agreement between methods doesn't show that they're right.", "quantities": [{"quantity": "the mean weak-field Hall coefficient at 295 K, for equal mean free paths, in 1e-10 m³/C", "methods_and_checks": ["Plane-wave PAW DFT, on perfect crystals at zero pressure, some of which may really be disordered, or stable only at another pressure or temperature. The main method is r²SCAN. Every method takes the main one's 0 K lattice. The transport is semiclassical, and the scattering isn't calculated: all states are assumed to have equal paths. The mean is a third of the Hall tensor's trace, and is negative for electrons. Our Hall coefficients missed their lab check, which was fixed beforehand for equal paths. In 15 nonmagnetic compounds at room temperature, two of them silicides and none an aluminide, the main method's differed from the measured ones by a median 59%, with one sign wrong, and 5 of 14 elements' signs were wrong too. For equal times the compounds' differed by 57%, with no sign wrong. With the phonons' own scattering they differed by 39%, with no sign wrong, in the 14 that gave a value. Most of the measurements are of films or were read off figures, and three doubtful ones were left out. Other studies of three of our worst misses, which we looked for only afterwards, differ from those used by up to tenfold and lie nearer to ours, so these figures may overstate our errors up to twofold."], "members": [{"member": "CaZn2 (Imma)", "note": "In HSE06 the program warned of a possible lower state, with a gap or unpaired spins, though true metals can get that warning too. None was searched for. The mean Hall coefficient's sign depends on the scattering: r²SCAN's for equal paths is the opposite of that for equal times, and so may be wrong. In r²SCAN its bands' parts of the mean Hall coefficient for equal paths nearly cancel, so unequal scattering could change even its sign.", "r²SCAN": -0.223, "PBEsol": -0.336, "LAK": -0.302, "HSE06": -0.393}, {"member": "CaAg2 (Imma)", "r²SCAN": -4.01, "PBEsol": -3.83, "LAK": -4.06, "HSE06": -3.92, "r²SCAN with spin–orbit coupling": -4.07}, {"member": "CaCd2 (Imma)", "note": "In HSE06 the program warned of a possible lower state, with a gap or unpaired spins, though true metals can get that warning too. None was searched for. For a field along at least one axis, the Hall coefficient's sign depends on the scattering. In r²SCAN its bands' parts of the mean Hall coefficient for equal paths nearly cancel, so unequal scattering could change even its sign.", "r²SCAN": 0.08, "PBEsol": -0.047, "LAK": 0.12, "HSE06": 0.17, "r²SCAN with spin–orbit coupling": 0.162}, {"member": "CaAu2 (Imma)", "r²SCAN": -3.49, "PBEsol": -3.72, "LAK": -3.21, "HSE06": -3.81, "r²SCAN with spin–orbit coupling": -3.64}], "agreement": {"margin": 0.05, "all methods": {"on_each_member's_sign": {"agree": 3, "disagree": 0, "too_close_to_tell": 1}, "on_each_pair's_order": {"agree": 6, "disagree": 0}}, "PBEsol against r²SCAN": {"on_each_member's_sign": {"agree": 3, "disagree": 0, "too_close_to_tell": 1}, "on_each_pair's_order": {"agree": 6, "disagree": 0}, "mean_difference": -0.0725, "mean_absolute_difference_as_percent_of_the_mean_size": 8.3, "mean_absolute_difference_in_changes_between_members_as_percent_of_their_mean_size": 8.0}, "LAK against r²SCAN": {"on_each_member's_sign": {"agree": 4, "disagree": 0}, "on_each_pair's_order": {"agree": 6, "disagree": 0}, "mean_difference": 0.0478, "mean_absolute_difference_as_percent_of_the_mean_size": 5.8, "mean_absolute_difference_in_changes_between_members_as_percent_of_their_mean_size": 7.5}, "HSE06 against r²SCAN": {"on_each_member's_sign": {"agree": 4, "disagree": 0}, "on_each_pair's_order": {"agree": 6, "disagree": 0}, "mean_difference": -0.0775, "mean_absolute_difference_as_percent_of_the_mean_size": 8.6, "mean_absolute_difference_in_changes_between_members_as_percent_of_their_mean_size": 9.6}, "r²SCAN with spin–orbit coupling against r²SCAN": {"on_each_member's_sign": {"agree": 3, "disagree": 0}, "on_each_pair's_order": {"agree": 3, "disagree": 0}, "mean_difference": -0.0427, "mean_absolute_difference_as_percent_of_the_mean_size": 3.9, "mean_absolute_difference_in_changes_between_members_as_percent_of_their_mean_size": 5.7}}}, {"quantity": "the mean weak-field Hall coefficient at 295 K, for equal relaxation times, in 1e-10 m³/C", "methods_and_checks": ["Plane-wave PAW DFT, on perfect crystals at zero pressure, some of which may really be disordered, or stable only at another pressure or temperature. The main method is r²SCAN. Every method takes the main one's 0 K lattice. The transport is semiclassical, and the scattering isn't calculated: all states are assumed to have equal times. The mean is a third of the Hall tensor's trace, and is negative for electrons. Our Hall coefficients missed their lab check, which was fixed beforehand for equal paths. In 15 nonmagnetic compounds at room temperature, two of them silicides and none an aluminide, the main method's differed from the measured ones by a median 59%, with one sign wrong, and 5 of 14 elements' signs were wrong too. For equal times the compounds' differed by 57%, with no sign wrong. With the phonons' own scattering they differed by 39%, with no sign wrong, in the 14 that gave a value. Most of the measurements are of films or were read off figures, and three doubtful ones were left out. Other studies of three of our worst misses, which we looked for only afterwards, differ from those used by up to tenfold and lie nearer to ours, so these figures may overstate our errors up to twofold."], "members": [{"member": "CaZn2 (Imma)", "note": "In HSE06 the program warned of a possible lower state, with a gap or unpaired spins, though true metals can get that warning too. None was searched for. The mean Hall coefficient's sign depends on the scattering: r²SCAN's for equal paths is the opposite of that for equal times, and so may be wrong. In r²SCAN its bands' parts of the mean Hall coefficient for equal paths nearly cancel, so unequal scattering could change even its sign.", "r²SCAN": 0.783, "PBEsol": 0.401, "LAK": 0.676, "HSE06": 0.463}, {"member": "CaAg2 (Imma)", "r²SCAN": -2.74, "PBEsol": -2.78, "LAK": -2.88, "HSE06": -2.7, "r²SCAN with spin–orbit coupling": -2.79}, {"member": "CaCd2 (Imma)", "note": "In HSE06 the program warned of a possible lower state, with a gap or unpaired spins, though true metals can get that warning too. None was searched for. For a field along at least one axis, the Hall coefficient's sign depends on the scattering. In r²SCAN its bands' parts of the mean Hall coefficient for equal paths nearly cancel, so unequal scattering could change even its sign.", "r²SCAN": 1.2, "PBEsol": 1.08, "LAK": 1.01, "HSE06": 0.853, "r²SCAN with spin–orbit coupling": 1.37}, {"member": "CaAu2 (Imma)", "r²SCAN": -2.36, "PBEsol": -2.62, "LAK": -2.24, "HSE06": -2.41, "r²SCAN with spin–orbit coupling": -2.51}], "agreement": {"margin": 0.05, "all methods": {"on_each_member's_sign": {"agree": 4, "disagree": 0}, "on_each_pair's_order": {"agree": 6, "disagree": 0}}, "PBEsol against r²SCAN": {"on_each_member's_sign": {"agree": 4, "disagree": 0}, "on_each_pair's_order": {"agree": 6, "disagree": 0}, "mean_difference": -0.2, "mean_absolute_difference_as_percent_of_the_mean_size": 11.3, "mean_absolute_difference_in_changes_between_members_as_percent_of_their_mean_size": 7.8}, "LAK against r²SCAN": {"on_each_member's_sign": {"agree": 4, "disagree": 0}, "on_each_pair's_order": {"agree": 6, "disagree": 0}, "mean_difference": -0.0792, "mean_absolute_difference_as_percent_of_the_mean_size": 7.9, "mean_absolute_difference_in_changes_between_members_as_percent_of_their_mean_size": 6.4}, "HSE06 against r²SCAN": {"on_each_member's_sign": {"agree": 4, "disagree": 0}, "on_each_pair's_order": {"agree": 6, "disagree": 0}, "mean_difference": -0.169, "mean_absolute_difference_as_percent_of_the_mean_size": 10.7, "mean_absolute_difference_in_changes_between_members_as_percent_of_their_mean_size": 9.6}, "r²SCAN with spin–orbit coupling against r²SCAN": {"on_each_member's_sign": {"agree": 3, "disagree": 0}, "on_each_pair's_order": {"agree": 3, "disagree": 0}, "mean_difference": -0.01, "mean_absolute_difference_as_percent_of_the_mean_size": 5.9, "mean_absolute_difference_in_changes_between_members_as_percent_of_their_mean_size": 8.1}}}, {"quantity": "the transverse magnetoresistance at 295 K, in 10 T and for a path of 10 nm, in %", "methods_and_checks": ["Plane-wave PAW DFT, on perfect crystals at zero pressure, some of which may really be disordered, or stable only at another pressure or temperature. The main method is r²SCAN. Every method takes the main one's 0 K lattice. The transport is semiclassical, and the scattering isn't calculated: all states are assumed to have equal paths. It's a mean over three axes at right angles, and has no lab check."], "members": [{"member": "CaZn2 (Imma)", "note": "In HSE06 the program warned of a possible lower state, with a gap or unpaired spins, though true metals can get that warning too. None was searched for.", "r²SCAN": 2.7, "PBEsol": 2.8, "LAK": 2.7, "HSE06": 3.0}, {"member": "CaAg2 (Imma)", "r²SCAN": 2.5, "PBEsol": 2.6, "LAK": 2.6, "HSE06": 2.6, "r²SCAN with spin–orbit coupling": 2.4}, {"member": "CaCd2 (Imma)", "note": "In HSE06 the program warned of a possible lower state, with a gap or unpaired spins, though true metals can get that warning too. None was searched for.", "r²SCAN": 3.3, "PBEsol": 3.4, "LAK": 3.3, "HSE06": 3.4, "r²SCAN with spin–orbit coupling": 3.0}, {"member": "CaAu2 (Imma)", "r²SCAN": 2.5, "PBEsol": 2.5, "LAK": 2.5, "HSE06": 2.6, "r²SCAN with spin–orbit coupling": 2.3}], "agreement": {"margin": 0.01, "all methods": {"on_each_member's_sign": {"agree": 4, "disagree": 0}, "on_each_pair's_order": {"agree": 5, "disagree": 0, "too_close_to_tell": 1}}, "PBEsol against r²SCAN": {"on_each_member's_sign": {"agree": 4, "disagree": 0}, "on_each_pair's_order": {"agree": 5, "disagree": 0, "too_close_to_tell": 1}, "mean_difference": 0.075, "mean_absolute_difference_as_percent_of_the_mean_size": 2.7, "mean_absolute_difference_in_changes_between_members_as_percent_of_their_mean_size": 11.5}, "LAK against r²SCAN": {"on_each_member's_sign": {"agree": 4, "disagree": 0}, "on_each_pair's_order": {"agree": 5, "disagree": 0, "too_close_to_tell": 1}, "mean_difference": 0.025, "mean_absolute_difference_as_percent_of_the_mean_size": 0.9, "mean_absolute_difference_in_changes_between_members_as_percent_of_their_mean_size": 11.5}, "HSE06 against r²SCAN": {"on_each_member's_sign": {"agree": 4, "disagree": 0}, "on_each_pair's_order": {"agree": 5, "disagree": 0, "too_close_to_tell": 1}, "mean_difference": 0.15, "mean_absolute_difference_as_percent_of_the_mean_size": 5.5, "mean_absolute_difference_in_changes_between_members_as_percent_of_their_mean_size": 23.1}, "r²SCAN with spin–orbit coupling against r²SCAN": {"on_each_member's_sign": {"agree": 3, "disagree": 0}, "on_each_pair's_order": {"agree": 2, "disagree": 0, "too_close_to_tell": 1}, "mean_difference": -0.2, "mean_absolute_difference_as_percent_of_the_mean_size": 7.2, "mean_absolute_difference_in_changes_between_members_as_percent_of_their_mean_size": 25.0}}}]}